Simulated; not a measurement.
{"formula": "SrCo4O8", "space_group": "C2/m", "property": "a calculation that gave no result", "of": {"calculation": "spin-polarised G₀W₀", "settings": {"start": "HSE06"}}, "method": {"name": "spin-polarised G₀W₀, for the crystal as relaxed in r²SCAN+U (U = 2.3 eV on Co)", "program": "VASP 6.6.1"}, "notes": ["The remaining notes are on the crystal's structure and ground state.", "In our tests on oxides, the gap in r²SCAN with a U missed measured ones by 0.5 eV on average, and was about as often too wide as too narrow.", "r²SCAN+U can choose the wrong magnetic order, or give one to a crystal that really has none.", "With a U, an order of the d orbitals can distort a crystal far more than it really does."], "structure": {"cell": {"a": 9.692, "b": 5.626, "c": 6.654, "beta": 117.9}, "sites": [["Sr", "2a", 0, 0, 0], ["Co", "2c", 0, 0, 0.5], ["Co", "2d", 0, 0.5, 0.5], ["Co", "4f", 0.25, 0.25, 0.5], ["O", "4i", 0.2214, 0, 0.662], ["O", "4i", 0.2776, 0, 0.3325], ["O", "8j", 0.0327, 0.25, 0.3344]], "relaxed_in": "r²SCAN+U (U = 2.3 eV on Co)", "starting_structure": "a calculated one, made by putting other elements into a structure from the Materials Project or the Crystallography Open Database and relaxing it with the learned potential PET-OMat"}, "ground_state": {"method": "r²SCAN+U", "program": "our DFT code", "energy_above_hull_meV_per_atom": 29, "magnetic_order": "antiferromagnetic"}, "notes_on_the_results": {"notes": ["In VASP the d electrons didn't stay in the orbitals that they fill in the ground state.", "The remaining notes are on the crystal's structure and ground state.", "The crystal's relaxation began in space group R-3m with 13 atoms in the primitive cell, and didn't keep that symmetry."]}, "run_times": {"this_calculation": ["VASP, G₀W₀@HSE06 quasiparticle energies with ground states in r²SCAN+U and HSE06 (13 atoms, 4 k-points, 432 bands, 100 eV screening cutoff, spin-polarised): 25 min on 16 vCPUs (AMD EPYC)."]}}